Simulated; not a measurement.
{"material": "R-3m Bi(0001) on P6₃/mmc Ti₂AlC(0001)", "family": "joints between two conductors", "design": {"substrate": "Ti2AlC", "film": "Bi", "fit": 1}, "method": "One abrupt interface between two stoichiometric slabs in vacuum, at 0 K, with the film strained to the substrate. Indices are on the axes of each space group's standard setting. Each crystal was relaxed beforehand in r²SCAN+rVV10 in VASP. The learned potential PET-MAD ranked its faces and endings, and with D3 chose the arrangement, and but for magnetic metals and some other magnets set the film's thinning and inner displacements and each slab's far face, which DFT holds as they are. r²SCAN+rVV10 in our DFT code (PAW, 480 eV, dipole correction) relaxed up to 6 Å on each side of the interface, and the same atoms of each slab alone, for up to three pairs of endings. The values are those of the pair with the highest work of separation less the cost of its two cuts, which is the potential's less what the bare slabs gain in DFT.", "check_against_measurements": {"summary": "The works were compared with published values for 30 pairs. The 6 pairs of solid elements, whose values rest on estimated surface energies, were 0.27 J/m² off (root mean square), but the 24 of a metal on a carbide, nitride or boride, mostly measured as liquid drops and then raised by 28% (the median by which the solid metals' calculated surface energies exceed their liquids' measured surface tensions), were 1.3 J/m² too high on average, and their differences hardly beat predicting none (1.15 against 1.26 J/m²). The work functions of 41 faces, nearly all of elements, were 0.31 eV off, and 0.11 eV too low on average. Works between other compounds, and the distance, are unchecked. About a fifth of the library was added after this comparison: most of its magnets, ordered alloys and semimetals, every crystal of over 24 atoms, and those with Pr, Nd or a noble gas.", "properties": {"work of separation": {"bar": "missed, with an error in a change of 1.18 J/m², against a bar of 0.45 and 1.44 for predicting no change", "least_change_taken_as_resolved": "1.45 J/m²"}, "contact potential": {"bar": "missed, with an error in a change of 0.41 eV, against a bar of 0.30 and 0.82 for predicting no change", "least_change_taken_as_resolved": "0.45 eV"}}}, "warnings": ["Nothing tests how far the two crystals would react in time, or whether this interface could be grown. Other faces, endings or oxygen contents can give very different values."], "caution": "Some of these results are doubtful; see the notes after them.", "substrate": {"formula": "Ti2AlC", "space_group": "P6_3/mmc", "lattice_lengths_A": [3.052, 3.052, 13.682], "face": "(0001)", "cells_in_the_ending": 1, "outer_planes_before_relaxing": "Ti, C at 1.1 Å, Ti at 2.3 Å", "on_the_relaxed_bare_face": "each element's outermost atom lies at a depth of 0.0 Å for Ti, 1.1 Å for C and 4.6 Å for Al", "bare_work_function_eV": 4.82}, "film": {"formula": "Bi", "space_group": "R-3m", "lattice_lengths_A": [4.524, 4.524, 12.052], "face": "(0001)", "cells_in_the_ending": 1, "outer_planes_before_relaxing": "Bi, Bi at 1.6 Å", "note": "The lattice lengths are the unstrained crystal's, and the bare levels the strained film's.", "bare_work_function_eV": 4.2}, "fit": "4 cells of Bi(0001) on 9 of Ti₂AlC(0001), with [11-20] along [11-20], in 72.6 Å² and 96 atoms; the film is strained by +1.2% and +1.2% in the plane and −1.5% along its normal", "values": {"work_of_separation_J_per_m2": 2.52, "shortest_distance_across_A": 2.82, "contact_potential_eV": -0.62}, "standard_errors": {}, "definitions": {"work_of_separation_J_per_m2": "The energy to part the interface into two relaxed slabs, with the film still strained.", "shortest_distance_across_A": "The shortest distance between an atom of the substrate and one of the film.", "contact_potential_eV": "The film's work function less the substrate's, on the bare faces that join."}, "search": ["the learned potential PET-MAD, with D3's dispersion, relaxed 32 placings of 2 pairs of endings, and has a work of separation of 2.70 J/m² for this one", "Ti₂AlC ends, before relaxing and in one cell of its face, in Ti, C at 1.1 Å, Ti at 2.3 Å", "Bi ends, before relaxing and in one cell of its face, in Bi, Bi at 1.6 Å"], "other_endings": [], "bonding": "shortest distance across 2.82 Å (Bi–Ti, the film's atom first); contacts within 1.17 times their covalent radii and 0.7 Å of both atoms' shortest: Bi–Ti 23.4 per nm² at 2.82–3.42 Å", "structure": {"cell_A": [[9.156, 0.0, 0.0], [-4.578, 7.929, 0.0], [0.0, 0.0, 38.4]], "symbols": "Al Ti C Ti Al Ti C Ti Al Ti C Ti Al Ti C Ti Al Ti C Ti Al Ti C Ti Al Ti C Ti Al Ti C Ti Al Ti C Ti Al Ti C Ti Al Ti C Ti Al Ti C Ti Al Ti C Ti Al Ti C Ti Al Ti C Ti Al Ti C Ti Al Ti C Ti Al Ti C Ti Bi Bi Bi Bi Bi Bi Bi Bi Bi Bi Bi Bi Bi Bi Bi Bi Bi Bi Bi Bi Bi Bi Bi Bi", "substrate_atoms": 72, "positions_from_the_learned_potential_A": [[0.01, 1.76, 7.56], [1.53, 0.88, 9.79], [-4.58, 7.93, 10.96], [0.0, 1.76, 12.1], [1.53, 0.88, 14.35], [-0.01, 1.75, 16.62], [4.57, 7.93, 17.8], [1.55, 0.86, 18.86], [-1.52, 4.4, 7.56], [0.0, 3.52, 9.79], [-1.52, 2.64, 10.96], [-1.52, 4.4, 12.1], [0.0, 3.52, 14.35], [-1.52, 4.39, 16.6], [7.63, 2.62, 17.79], [-0.01, 3.52, 18.88], [-3.05, 7.05, 7.56], [-1.52, 6.17, 9.79], [-3.05, 5.29, 10.96], [-3.05, 7.05, 12.1], [-1.53, 6.17, 14.35], [-3.05, 7.05, 16.6], [-3.04, 5.28, 17.74], [-1.52, 6.16, 18.89], [3.06, 1.76, 7.56], [4.58, 0.88, 9.79], [-1.52, 7.93, 10.96], [3.05, 1.76, 12.1], [4.58, 0.88, 14.35], [3.04, 1.75, 16.58], [-1.52, 7.92, 17.74], [4.57, 0.91, 18.84], [1.53, 4.4, 7.56], [3.05, 3.52, 9.79], [1.53, 2.64, 10.96], [1.53, 4.4, 12.1], [3.05, 3.52, 14.35], [1.52, 4.4, 16.6], [1.52, 2.63, 17.74], [3.05, 3.53, 18.87], [0.01, 7.05, 7.56], [1.53, 6.17, 9.79], [0.0, 5.29, 10.96], [0.0, 7.05, 12.1], [1.53, 6.17, 14.35], [0.01, 7.04, 16.6], [0.0, 5.28, 17.76], [1.53, 6.17, 18.88], [6.11, 1.76, 7.56], [7.63, 0.88, 9.79], [1.53, 7.93, 10.96], [6.1, 1.76, 12.1], [7.63, 0.88, 14.35], [6.12, 1.75, 16.61], [6.12, 0.0, 17.78], [7.64, 0.88, 19.0], [4.58, 4.4, 7.56], [6.11, 3.52, 9.79], [4.58, 2.64, 10.96], [4.58, 4.4, 12.1], [6.1, 3.52, 14.35], [4.58, 4.41, 16.58], [4.56, 2.65, 17.68], [6.06, 3.51, 18.84], [3.06, 7.05, 7.56], [4.58, 6.17, 9.79], [3.05, 5.29, 10.96], [3.05, 7.05, 12.1], [4.58, 6.17, 14.35], [3.06, 7.06, 16.62], [3.06, 5.29, 17.73], [4.6, 6.16, 18.86], [-3.84, 7.43, 30.84], [5.31, 4.79, 29.27], [3.02, 6.1, 26.74], [-3.89, 7.45, 25.13], [0.75, 4.8, 23.03], [3.19, 5.86, 21.38], [0.73, 7.43, 30.84], [0.73, 4.79, 29.27], [-1.55, 6.1, 26.74], [0.77, 7.41, 25.18], [4.36, 2.71, 21.34], [-1.81, 3.99, 21.34], [-1.56, 3.46, 30.84], [7.6, 0.82, 29.27], [5.31, 2.14, 26.74], [-1.53, 3.43, 25.17], [-2.95, 6.95, 21.36], [0.18, 7.42, 21.32], [3.02, 3.46, 30.84], [3.02, 0.82, 29.27], [0.74, 2.14, 26.74], [3.01, 3.47, 25.17], [7.52, 0.89, 22.64], [1.0, 2.14, 21.4]], "relaxed_positions_A": [[0.01, 1.76, 7.56], [1.53, 0.88, 9.79], [-4.58, 7.93, 10.96], [0.0, 1.76, 12.1], [1.53, 0.88, 14.35], [-0.01, 1.74, 16.65], [4.58, 7.93, 17.84], [1.56, 0.88, 18.9], [-1.52, 4.4, 7.56], [0.0, 3.52, 9.79], [-1.52, 2.64, 10.96], [-1.52, 4.4, 12.1], [0.0, 3.52, 14.35], [-1.52, 4.39, 16.62], [7.64, 2.63, 17.82], [0.01, 3.52, 18.9], [-3.05, 7.05, 7.56], [-1.52, 6.17, 9.79], [-3.05, 5.29, 10.96], [-3.05, 7.05, 12.1], [-1.53, 6.17, 14.35], [-3.05, 7.05, 16.62], [-3.04, 5.28, 17.76], [-1.51, 6.16, 18.89], [3.06, 1.76, 7.56], [4.58, 0.88, 9.79], [-1.52, 7.93, 10.96], [3.05, 1.76, 12.1], [4.58, 0.88, 14.35], [3.04, 1.75, 16.59], [-1.51, 7.92, 17.76], [4.57, 0.92, 18.85], [1.53, 4.4, 7.56], [3.05, 3.52, 9.79], [1.53, 2.64, 10.96], [1.53, 4.4, 12.1], [3.05, 3.52, 14.35], [1.52, 4.41, 16.6], [1.52, 2.64, 17.75], [3.05, 3.53, 18.86], [0.01, 7.05, 7.56], [1.53, 6.17, 9.79], [0.0, 5.29, 10.96], [0.0, 7.05, 12.1], [1.53, 6.17, 14.35], [0.01, 7.05, 16.61], [0.01, 5.28, 17.78], [1.53, 6.16, 18.89], [6.11, 1.76, 7.56], [7.63, 0.88, 9.79], [1.53, 7.93, 10.96], [6.1, 1.76, 12.1], [7.63, 0.88, 14.35], [6.13, 1.75, 16.62], [6.12, 0.0, 17.81], [7.63, 0.89, 19.03], [4.58, 4.4, 7.56], [6.11, 3.52, 9.79], [4.58, 2.64, 10.96], [4.58, 4.4, 12.1], [6.1, 3.52, 14.35], [4.58, 4.42, 16.58], [4.56, 2.65, 17.69], [6.06, 3.51, 18.86], [3.06, 7.05, 7.56], [4.58, 6.17, 9.79], [3.05, 5.29, 10.96], [3.05, 7.05, 12.1], [4.58, 6.17, 14.35], [3.06, 7.07, 16.64], [3.06, 5.29, 17.74], [4.6, 6.14, 18.89], [-3.85, 7.42, 30.82], [5.31, 4.78, 29.25], [3.02, 6.09, 26.72], [-3.93, 7.46, 25.05], [0.74, 4.79, 22.94], [3.22, 5.83, 21.38], [0.73, 7.42, 30.82], [0.73, 4.78, 29.25], [-1.55, 6.09, 26.72], [0.73, 7.42, 25.15], [4.43, 2.66, 21.25], [-1.8, 3.98, 21.32], [-1.56, 3.45, 30.82], [7.6, 0.81, 29.25], [5.31, 2.13, 26.72], [-1.56, 3.43, 25.14], [-2.94, 6.94, 21.31], [0.2, 7.42, 21.31], [3.02, 3.45, 30.82], [3.02, 0.81, 29.25], [0.73, 2.13, 26.72], [3.01, 3.45, 25.11], [7.59, 0.83, 22.75], [1.0, 2.1, 21.41]], "largest_force_eV_per_A": 0.035}, "notes_on_the_results": {"warnings": ["Bi has few states at its Fermi level, which its faces, strain or doping can therefore move, and it's calculated without spin–orbit coupling.", "The joined cell has rearranged, moving an atom of Bi in Bi by 2.8 Å, and another search could end elsewhere."]}, "run_times": ["structure search with the learned potential PET-MAD and D3 (96 atoms): 160 s on 16 vCPUs (AMD EPYC).", "r²SCAN+rVV10 relaxation of a slab in our DFT code, 3 runs (24 to 96 atoms): 38 to 104 s each on 16 vCPUs (AMD EPYC, Intel Xeon).", "r²SCAN+rVV10 single point of a slab in our DFT code (96 atoms): 470 s on 60 vCPUs (Intel Xeon).", "r²SCAN+rVV10 single point of a slab in our DFT code, 2 runs (24 to 72 atoms): 73 to 170 s each on 16 vCPUs (AMD EPYC)."]}